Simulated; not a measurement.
{"formula": "CaAl2", "space_group": "Fd-3m", "property": "surface energy and work function", "of": {"face": "(1 1 1)", "terminations": ["Ca, with Al at 0.58 Å beneath it as cut", "3 Al, with Ca at 1.73 Å beneath it as cut"]}, "method": {"name": "r²SCAN on a slab", "program": "dft", "known_error": "In our r²SCAN tests, work functions were 0.2 eV too low on average and up to 0.7 (37 faces of 16 crystals), and five elements' mean surface energies within 21% of measurement; compounds' are untested."}, "notes": ["The surface stress is rough: in our test on one face of a metal, it went from 0.8 to 1.9 N/m with the mesh and the thickness.", "The cut breaks 32.6 Ca–Al (3.31 Å), 10.9 Al–Al (2.82 Å) and 3.6 Ca–Ca (3.46 Å) bonds per nm², for the two new faces together.", "The slab's two sides differ, so its energy and stress are their means, and any pair of numbers is in the order of the terminations.", "The slab is bare and stoichiometric. A learned potential (PET-OMat) chose its cut and starting positions, from which r²SCAN relaxed it, with its middle held. A reconstruction may have been missed, and no other thickness was tried."], "caution": "The crystal's structure or ground state is in some doubt; see the notes after the results.", "structure": {"origin_choice": 2, "cell": {"a": 7.983}, "sites": [["Ca", "8a", 0.125, 0.125, 0.125], ["Al", "16d", 0.5, 0.5, 0.5]], "relaxed_in": "r²SCAN", "starting_structure": "a measured one from the Crystallography Open Database", "slab": {"atoms": 18, "thickness_A": 13.8, "surface_cell": {"a": 5.64, "b": 5.64, "gamma": 120.0}}}, "values": {"mean_surface_energy_J_per_m2": 1.03, "work_function_eV": [2.85, 4.39], "mean_tensile_surface_stress_averaged_over_directions_N_per_m": 1.2, "outer_atoms_move_out_from_slab_middle_A": [{"Ca": 0.04}, {"Al": -0.03}]}, "ground_state": {"method": "r²SCAN", "program": "dft", "energy_above_hull_meV_per_atom": 0, "magnetic_order": "none"}, "notes_on_the_results": {"notes": ["Another cut of this face gives 1.03 J/m², as the mean of its two sides.", "Another cut of this face gives 1.01 J/m².", "The remaining notes are on the crystal's structure and ground state.", "Learned potentials relaxed some other structures of this formula and put them higher, and DFT didn't calculate them, so one may still be lower."]}, "run_times": {"this_property": ["The learned potential PET-OMat, first guess at the structure, which DFT may not use (6 atoms): 14 s on 4 vCPUs (Intel Xeon).", "The learned potential PET-OMat, screening and relaxations of candidate slabs, 4 runs (at most 112 atoms): from 33 s (1 face) to 76 s (7 faces) on 16 vCPUs, summing to 3.2 min.", "r²SCAN relaxation in a fixed cell, 7 runs (cell with vacuum): from 10 s (18 atoms, 49 k-points, 4 steps) to 53 s (36 atoms, 28 k-points, 5 steps) on 16 vCPUs (AMD EPYC), summing to 3.5 min.", "r²SCAN single point, 9 runs: from 9 s (18 atoms, 100 k-points, cell with vacuum) to 47 s (36 atoms, 60 k-points, cell with vacuum) on 16 vCPUs (AMD EPYC), summing to 4.5 min.", "r²SCAN single point, 3 runs (6 atoms): from 28 s (1,500 k-points) to 47 s (1,610 k-points) on 4 vCPUs (AMD EPYC), summing to 1.7 min.", "Together these used 3.1 vCPU-hours.", "These runs were for 7 cuts of its faces together."]}}